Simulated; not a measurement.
{"material": "amorphous SiO₂/largely crystalline HfO₂ with an oxide layer of 50% B and 50% Sc, at 10.9×10¹⁴ cations/cm²", "family": "thinner and thicker dipole layers between amorphous silica and largely crystalline hafnia", "design": {"dopant": "Sc", "codopant": "B", "share": 50, "cations": 12}, "added_cations_1e14_per_cm2": {"B": 5.44, "Sc": 5.44}, "method": "Learned potentials made this structure. NEP89 quenched the two films, and PET-MAD relaxed them, and then, with every mass set to 25 u, melted the middle of the stack at 5000 K, held it at 3200 K for 4.5 ps, cooled it to 1400 K in 9 ps and then to 100 K, and relaxed it. r²SCAN at 500 eV (PAW, Γ point, dipole correction) then relaxed it for up to 12 steps, towards 0.12 eV/Å. Atoms tagged 0 stayed where the potentials put them, and those tagged 2 moved as one body. The undoped stacks' and crystalline oxides' values were calculated beforehand in the DFT code, with the same PAW files. A threshold shift is the vacuum step of a blank, which is the same stack with a layer of HfO₂, less this stack's. The blank's layer has as many cations as this one. What HSE06 adds to the blank is taken from a blank with eight. No cell was tested for whether bonds still join the silica to the hafnia.", "check_against_measurements": "At this dose the method failed its check. With La, Al and Y, mean shifts from the blank were 0.37 V off, where predicting no shift gives 0.29, though the three came out in the measured order. From the stack with no layer, which wasn't the check's zero, they were 0.20 V off. The measured values were interpolated or scaled from other doses, and the other elements and quantities are unchecked at this one. No measured shift was compared for B. Measured with Sc alone, in other stacks: −0.05 V for a whole film of its oxide, with fixed charge taken out (Adachi et al., ECS Transactions 11(4), 157, 2007).", "limits": "There is no silicon channel, gate metal or fixed charge, and the layer was put at the interface by hand. The potentials have no explicit long-range electrostatics. PET-MAD's energies favour large dipoles more than r²SCAN's do, so it probably exaggerates differences between layers. The slab's free faces can set its gap. The melt's height is fixed by an assumed volume for each oxide, which the added thickness mostly repeats.", "note": "This is one small glass. Its step scatters from glass to glass by 0.6 to 1.2 V, depending on the layer, so only the mean of many is a prediction. A state's shares are as the DFT code divides it among the atoms, and another division would give other shares.", "zero_of_the_shifts": "The blank only adds HfO₂ to HfO₂, which should shift nothing, yet its vacuum step lies 0.41 ± 0.05 V from that of the stack with no layer, for an unknown cause. So the zero of these shifts is unsure by about that much, and those from the blank were mostly more negative than the measured ones. This layer's mean shift is negative from the blank and positive from the stack with no layer, so the calculation doesn't show which way it moves a threshold.", "threshold_shift_of_all_cells_V": {"mean": -0.246, "standard_error": 0.081, "cells": 127, "mean_from_the_stack_with_no_layer": 0.161}, "r2SCAN": {"vacuum_step_hafnia_less_silica_eV": 0.476, "slab_gap_eV": 3.222, "highest_filled_state_shares": {"O": 0.96, "Si": 0.0, "Hf": 0.04, "Sc": 0.0, "B": 0.0}, "lowest_empty_state_shares": {"O": 0.3, "Si": 0.03, "Hf": 0.03, "Sc": 0.62, "B": 0.02}, "threshold_shift_V": -2.336, "largest_force_left_eV_per_angstrom": 0.084, "dopants": {"B": {"effective_coordination_number": 2.96, "oxygen_bond_angstrom": 1.377, "share_of_its_oxygens_on_Si": 0.0, "share_of_its_oxygens_on_Hf": 0.56}, "Sc": {"effective_coordination_number": 4.76, "oxygen_bond_angstrom": 2.063, "share_of_its_oxygens_on_Si": 0.09, "share_of_its_oxygens_on_Hf": 0.55}}, "Si_O_Si_bridges": 47, "oxygens_on_one_Si": 2, "O_O_bonds": 0}, "structure_from_the_learned_potentials": {"cell_angstrom": [10.5, 10.5, 30.0], "elements": "O Si O O O O Si O O O Si O O Si O O Si Si Si O O Si O O O Si Si O Si O O O Si O O Si Si O O Si O Si O Si O O O O Si Si O O Si O O Si O O Si O O O O O O O Si O O O Si O O O Hf O O O O O Hf O O Hf O O Hf O O O Hf O O O Hf O O O Hf O Hf O O O O O O O O O O O Hf O O Hf Hf Hf O O Hf O O Hf Hf Hf Hf Hf Hf Hf O O O Hf Hf Hf O O O O O O Hf O O O Sc B O O O Sc B B O O O Sc Sc O Sc O B O O O O Sc O O O B B O", "tags": "010010001011001101110100101100110100100110001000000100100001011101101111112212221112112212212112212111222112122222112122222121222111111121111212111111111111111111111111111111", "positions_angstrom": [[7.891, 5.193, 6.488], [9.326, 1.775, 10.538], [6.822, 0.282, 8.218], [1.609, 0.13, 8.168], [1.819, 1.441, 10.505], [0.536, 1.276, 6.047], [8.693, 3.921, 7.152], [8.406, 7.182, 8.189], [2.661, 4.034, 17.531], [0.491, 7.145, 8.082], [8.898, 4.689, 10.263], [7.798, 1.747, 10.038], [2.058, 3.404, 5.538], [9.74, 7.282, 9.128], [9.786, 6.072, 10.246], [7.002, 8.831, 10.09], [4.563, 2.6, 8.427], [2.288, 8.059, 11.571], [3.716, 4.044, 10.891], [7.385, 5.045, 10.721], [5.439, 8.671, 7.921], [9.87, 9.337, 11.355], [3.94, 5.146, 5.399], [1.858, 6.798, 5.809], [2.93, 5.141, 10.011], [4.308, 0.776, 6.098], [6.024, 5.848, 11.042], [2.438, 6.713, 12.494], [6.03, 9.64, 9.072], [7.02, 7.79, 6.015], [5.995, 9.698, 12.342], [3.468, 9.057, 12.055], [7.302, 1.797, 8.484], [9.788, 8.736, 9.843], [4.41, 7.724, 5.654], [0.564, 7.515, 6.485], [7.022, 8.593, 11.703], [9.622, 7.086, 5.857], [4.414, 2.258, 5.349], [2.485, 1.708, 11.994], [9.704, 0.483, 11.467], [1.221, 1.483, 8.971], [6.127, 2.892, 8.524], [3.434, 6.524, 6.135], [9.793, 8.014, 17.47], [3.928, 3.719, 7.472], [5.436, 10.142, 5.741], [4.317, 1.161, 7.69], [8.194, 6.815, 6.609], [3.628, 3.622, 5.883], [8.135, 2.38, 7.2], [4.97, 4.74, 11.675], [0.884, 2.815, 6.467], [3.536, 6.479, 7.745], [10.127, 1.531, 9.165], [1.424, 10.497, 6.547], [8.848, 4.271, 8.713], [2.868, 0.084, 5.81], [5.616, 8.594, 6.304], [9.548, 3.352, 11.043], [0.703, 9.109, 6.228], [6.407, 7.099, 12.021], [2.654, 3.412, 11.998], [4.849, 10.216, 10.035], [10.112, 3.799, 6.379], [4.048, 2.79, 9.94], [3.571, 6.498, 9.342], [1.507, 2.741, 7.984], [5.15, 6.483, 9.813], [8.571, 8.75, 12.173], [4.588, 10.154, 11.643], [2.673, 7.683, 10.021], [3.995, 1.092, 12.084], [4.895, 6.359, 19.018], [10.113, 0.668, 23.121], [8.365, 10.052, 22.834], [10.152, 1.04, 21.071], [6.613, 9.73, 24.646], [8.364, 7.329, 22.642], [8.36, 2.079, 22.635], [8.512, 1.982, 20.323], [10.467, 2.752, 18.966], [5.887, 2.237, 16.016], [4.862, 8.583, 24.223], [2.465, 3.612, 20.352], [2.812, 8.612, 17.52], [1.361, 8.584, 24.227], [1.361, 4.806, 22.837], [1.262, 0.893, 18.673], [4.862, 10.053, 22.832], [8.362, 3.33, 24.221], [2.374, 5.12, 14.619], [8.363, 4.804, 22.835], [4.911, 3.833, 18.658], [8.19, 7.365, 20.567], [3.113, 2.037, 24.59], [3.117, 7.289, 24.599], [5.743, 1.412, 18.174], [6.612, 5.918, 23.126], [6.596, 8.677, 20.582], [1.422, 7.273, 20.532], [3.047, 2.67, 15.46], [4.86, 4.805, 22.835], [6.609, 7.29, 24.594], [6.611, 2.038, 24.588], [3.139, 6.153, 21.016], [3.222, 9.785, 14.979], [4.858, 7.33, 22.639], [1.747, 6.277, 18.798], [4.86, 2.079, 22.635], [10.108, 2.036, 24.594], [1.362, 10.054, 22.834], [3.112, 0.668, 23.12], [1.359, 7.332, 22.644], [7.414, 4.53, 17.234], [4.145, 2.566, 17.222], [8.364, 8.582, 24.225], [3.279, 4.976, 19.261], [3.111, 9.73, 24.647], [1.358, 2.081, 22.637], [4.861, 3.33, 24.221], [10.114, 9.729, 24.65], [10.109, 7.287, 24.603], [1.323, 4.068, 16.016], [10.112, 5.92, 23.128], [1.39, 2.01, 20.533], [1.36, 3.332, 24.223], [6.614, 0.667, 23.119], [3.111, 5.92, 23.127], [2.008, 0.974, 15.297], [10.07, 6.539, 20.938], [2.874, 0.712, 20.752], [6.358, 10.339, 16.559], [6.611, 4.917, 19.103], [4.838, 7.689, 20.491], [6.795, 10.283, 19.217], [6.611, 4.478, 24.648], [8.281, 0.971, 18.678], [7.717, 3.742, 20.125], [6.876, 0.833, 20.874], [6.566, 6.127, 20.979], [10.111, 4.477, 24.651], [2.775, 9.995, 19.029], [3.11, 4.478, 24.65], [3.365, 0.706, 17.199], [0.693, 8.766, 19.205], [1.294, 4.961, 12.945], [5.969, 6.674, 15.389], [1.694, 1.272, 13.302], [7.271, 6.719, 15.692], [5.039, 7.699, 15.467], [1.226, 7.414, 17.193], [9.586, 4.353, 13.886], [2.074, 9.014, 15.241], [2.991, 8.601, 20.503], [0.685, 2.097, 16.677], [0.158, 5.599, 16.541], [8.702, 6.207, 16.968], [3.588, 6.615, 14.321], [0.844, 8.8, 11.836], [6.794, 4.059, 15.464], [7.989, 6.44, 18.804], [9.888, 8.681, 18.664], [0.256, 3.634, 14.263], [5.367, 5.487, 14.908], [8.381, 4.048, 14.389], [0.963, 9.714, 15.589], [4.552, 9.319, 16.655], [4.844, 9.416, 18.858], [2.091, 7.648, 15.213], [8.788, 8.998, 19.403], [6.15, 1.129, 16.889], [0.535, 1.908, 18.064], [9.887, 5.359, 13.005]]}, "structure_after_r2SCAN": {"cell_angstrom": [10.5, 10.5, 30.0], "elements": "O Si O O O O Si O O O Si O O Si O O Si Si Si O O Si O O O Si Si O Si O O O Si O O Si Si O O Si O Si O Si O O O O Si Si O O Si O O Si O O Si O O O O O O O Si O O O Si O O O Hf O O O O O Hf O O Hf O O Hf O O O Hf O O O Hf O O O Hf O Hf O O O O O O O O O O O Hf O O Hf Hf Hf O O Hf O O Hf Hf Hf Hf Hf Hf Hf O O O Hf Hf Hf O O O O O O Hf O O O Sc B O O O Sc B B O O O Sc Sc O Sc O B O O O O Sc O O O B B O", "tags": "010010001011001101110100101100110100100110001000000100100001011101101111112212221112112212212112212111222112122222112122222121222111111121111212111111111111111111111111111111", "positions_angstrom": [[7.891, 5.193, 6.488], [9.328, 1.774, 10.51], [6.822, 0.282, 8.218], [1.609, 0.13, 8.168], [1.817, 1.467, 10.478], [0.536, 1.276, 6.047], [8.693, 3.921, 7.152], [8.406, 7.182, 8.189], [2.205, 4.418, 17.366], [0.491, 7.145, 8.082], [8.92, 4.703, 10.281], [7.796, 1.757, 10.03], [2.058, 3.404, 5.538], [9.74, 7.282, 9.128], [9.837, 6.064, 10.196], [7.009, 8.855, 10.093], [4.563, 2.6, 8.427], [2.257, 8.082, 11.497], [3.722, 4.069, 10.879], [7.39, 5.066, 10.675], [5.439, 8.671, 7.921], [9.853, 9.356, 11.333], [3.94, 5.146, 5.399], [1.858, 6.798, 5.809], [2.94, 5.162, 9.989], [4.308, 0.776, 6.098], [6.038, 5.864, 11.029], [2.291, 6.711, 12.364], [6.03, 9.64, 9.072], [7.02, 7.79, 6.015], [5.982, 9.717, 12.341], [3.488, 8.981, 12.063], [7.302, 1.797, 8.484], [9.764, 8.737, 9.828], [4.41, 7.724, 5.654], [0.564, 7.515, 6.485], [7.018, 8.613, 11.71], [9.622, 7.086, 5.857], [4.414, 2.258, 5.349], [2.43, 1.763, 11.976], [9.681, 0.487, 11.439], [1.221, 1.483, 8.971], [6.127, 2.892, 8.524], [3.434, 6.524, 6.135], [9.348, 8.542, 17.229], [3.928, 3.719, 7.472], [5.436, 10.142, 5.741], [4.317, 1.161, 7.69], [8.194, 6.815, 6.609], [3.628, 3.622, 5.883], [8.135, 2.38, 7.2], [4.991, 4.744, 11.644], [0.884, 2.815, 6.467], [3.536, 6.479, 7.745], [10.122, 1.51, 9.134], [1.424, 10.497, 6.547], [8.848, 4.271, 8.713], [2.868, 0.084, 5.81], [5.616, 8.594, 6.304], [9.581, 3.336, 11.004], [0.703, 9.109, 6.228], [6.42, 7.115, 12.0], [2.648, 3.455, 11.967], [4.837, 10.205, 10.041], [10.112, 3.799, 6.379], [4.051, 2.801, 9.936], [3.58, 6.519, 9.337], [1.507, 2.741, 7.984], [5.155, 6.505, 9.803], [8.572, 8.763, 12.168], [4.559, 10.142, 11.655], [2.678, 7.732, 9.955], [3.897, 1.052, 12.101], [4.461, 6.893, 18.774], [9.682, 1.239, 22.888], [7.934, 10.622, 22.602], [9.715, 1.615, 20.84], [6.182, 10.3, 24.413], [7.933, 7.899, 22.409], [7.929, 2.649, 22.402], [8.062, 2.53, 20.115], [10.066, 3.283, 18.723], [5.508, 2.658, 15.801], [4.431, 9.153, 23.99], [2.057, 4.146, 20.145], [2.429, 9.058, 17.336], [0.93, 9.155, 23.994], [0.93, 5.376, 22.604], [0.756, 1.324, 18.511], [4.431, 10.623, 22.599], [7.93, 3.9, 23.988], [1.937, 5.435, 14.573], [7.932, 5.374, 22.602], [4.509, 4.371, 18.37], [7.76, 7.888, 20.336], [2.682, 2.608, 24.358], [2.686, 7.859, 24.366], [5.292, 1.875, 17.959], [6.181, 6.488, 22.893], [6.184, 9.204, 20.386], [0.999, 7.76, 20.296], [2.66, 3.049, 15.279], [4.429, 5.375, 22.603], [6.178, 7.86, 24.361], [6.18, 2.608, 24.356], [2.719, 6.674, 20.768], [2.906, 10.194, 14.864], [4.427, 7.9, 22.406], [1.329, 6.769, 18.536], [4.429, 2.649, 22.402], [9.678, 2.606, 24.361], [0.93, 10.624, 22.601], [2.681, 1.239, 22.887], [0.928, 7.902, 22.412], [7.032, 5.054, 16.964], [3.747, 3.024, 17.022], [7.932, 9.152, 23.992], [2.86, 5.489, 19.026], [2.68, 10.301, 24.414], [0.928, 2.651, 22.404], [4.43, 3.9, 23.988], [9.683, 10.299, 24.417], [9.678, 7.857, 24.37], [0.797, 4.485, 15.974], [9.68, 6.49, 22.896], [0.97, 2.552, 20.318], [0.929, 3.902, 23.99], [6.183, 1.237, 22.886], [2.68, 6.49, 22.895], [1.632, 1.359, 15.249], [9.638, 7.062, 20.691], [2.454, 1.256, 20.503], [5.947, 10.764, 16.397], [6.189, 5.471, 18.841], [4.413, 8.221, 20.266], [6.375, 10.795, 19.03], [6.18, 5.048, 24.416], [7.842, 1.5, 18.471], [7.323, 4.31, 19.838], [6.432, 1.392, 20.65], [6.137, 6.657, 20.726], [9.68, 5.047, 24.418], [2.318, 10.492, 18.842], [2.679, 5.048, 24.418], [2.9, 1.176, 17.061], [0.278, 9.237, 18.948], [1.096, 4.976, 12.84], [5.641, 7.051, 15.153], [1.475, 1.466, 13.192], [6.962, 7.182, 15.294], [4.668, 8.012, 15.359], [0.792, 7.953, 16.95], [9.278, 4.51, 13.636], [1.784, 9.394, 15.076], [2.546, 9.112, 20.3], [0.224, 2.479, 16.498], [-0.301, 6.083, 16.325], [8.274, 6.757, 16.722], [3.232, 6.862, 14.259], [0.858, 8.882, 11.768], [6.488, 4.402, 15.235], [7.501, 7.027, 18.523], [9.462, 9.191, 18.431], [-0.08, 3.848, 14.166], [5.056, 5.83, 14.715], [8.039, 4.285, 14.085], [0.64, 10.028, 15.469], [4.189, 9.658, 16.527], [4.427, 9.892, 18.679], [1.789, 8.027, 15.0], [8.388, 9.52, 19.194], [5.734, 1.562, 16.687], [0.076, 2.343, 17.885], [9.663, 5.387, 12.649]]}, "run_times": ["melt and quench of 2 cells with the learned potential PET-MAD, 64 runs (174 atoms): 3,039 to 5,379 s each on 4 vCPUs (AMD EPYC).", "r²SCAN relaxation, 127 runs (174 atoms): 98 to 826 s each on 16 vCPUs (AMD EPYC, Intel Xeon).", "HSE06 single point, 4 runs (174 atoms): 584 to 919 s each on 16 vCPUs (AMD EPYC, Intel Xeon)."]}